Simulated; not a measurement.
{"formula": "CoPt2Zn", "space_group": "Pmmm", "property": "magnetocrystalline anisotropy and orbital moments", "method": {"name": "r²SCAN with spin–orbit coupling, in the projected form, by second variation, summed by tetrahedra", "program": "dft", "known_error": "On 20 ferromagnetic metals in our tests, given their measured structures and orders, it had the measured easy direction for 16 and the anisotropy constant within a factor of two for 10, but another order can reverse its sign. r²SCAN has no unique form for spins that can tilt. On 60 random magnets with small cells, in the DFT code but with smearing, older PAW data and coarser k-meshes, the spin–orbit part in its multicollinear form, which we trust less, differed from the projected form's by a median of 21%, and had the other sign for 6. In the projected form, second variation came within 10% of self-consistent runs for 56 of the 58 of those that had both."}, "notes": ["The anisotropy field is 2K/M, the magnetic hardness is √(K/μ₀M²), and the bound on the energy product is for a coercivity as large as that field.", "With so heavy an element, second variation can be a third off a self-consistent result.", "The anisotropy is for 0 K, and includes the dipolar energy. We haven't tested the orbital moments against measurements.", "The remaining notes are on the crystal's structure and ground state.", "r²SCAN puts the magnetic metals Cr, Fe and Co too low in energy beside many of their compounds, so one that has been made can seem unstable, most of all where that element is among its competing phases.", "r²SCAN can give a metal moments that are too large, or that the real one lacks, and can choose the wrong order."], "values": {"anisotropy_constant_MJ_per_m3": 3.34, "anisotropy_energy_meV_per_magnetic_atom": 1.2, "easy_axis": "b", "direction_is_clear_of_the_k_point_error": true, "anisotropy_field_T": 16, "magnetic_hardness_parameter": 3.92, "bound_on_the_energy_product_kJ_per_m3": 54, "spin_magnetisation_T": 0.52, "orbital_moments_μB": {"spins along b": {"Co": 0.089, "Pt": 0.036}, "spins along c": {"Co": 0.049, "Pt": 0.04}}}, "structure": {"cell": {"a": 2.781, "b": 3.573, "c": 5.583}, "sites": [["Co", "1a", 0, 0, 0], ["Pt", "2t", 0.5, 0.5, 0.2473], ["Zn", "1c", 0, 0, 0.5]], "relaxed_in": "r²SCAN", "starting_structure": "a calculated one from the Alexandria database"}, "ground_state": {"method": "r²SCAN", "program": "dft", "energy_above_hull_meV_per_atom": 21, "magnetic_order": "ferromagnetic"}, "notes_on_the_results": {"notes": ["Spin–orbit coupling is added to the collinear state by second variation. In r²SCAN the spin moments within atomic spheres are Co 2.21, Pt 0.20 μB.", "The easiest direction is b. Spins along c cost 1.16 meV per magnetic atom more, and along a, the hardest, 1.16. The barrier between the first two is K = 3.34 MJ/m³, to within about 0.17 from the k-points and how they are summed.", "In meV per magnetic atom, the energy along c less that along b is made of +1.14 from spin–orbit coupling in second variation with smearing, +0.00 from removing the smearing and +0.02 from the dipolar fields between the atoms (without a sample's shape). Half the change in each element's spin–orbit energy is Co +0.23, Pt +0.75, Zn +0.03. That splits what two elements cause together equally between them, and would add up to the first part if second order were exact.", "Orbital moments are means over a site's atoms, projected on orthogonalised (Löwdin) atomic orbitals, in second variation, and positive where parallel to the atom's spin.", "The dipolar part is summed over the spin density of the run without spin–orbit coupling. It leaves out each atom's field on itself, taking an atom to be all the points that lie nearest to it.", "In its projected form, r²SCAN sees the spin density only along the direction that is being tested, so a tilt of the spins away from that direction has no exchange field.", "The finest k-mesh has 22,464 points. The directions' energies are summed on it by tetrahedra, which have no smearing but converge more slowly with the k-mesh. The density, the spin and orbital moments and the elements' shares have a Gaussian smearing of 0.1 eV. The PAW data and the cutoff, of 627 eV, are the defaults of the DFT code."]}, "run_times": {"this_property": ["r²SCAN single point (4 atoms, 832 k-points, spin-polarised): 26 s on 4 vCPUs (Intel Xeon).", "NumPy and SciPy, dipolar sum over the spin density: 2 s on 4 vCPUs (Intel Xeon).", "r²SCAN single point with force-theorem magnetic anisotropy, continued from the converged state, 2 runs (4 atoms, 832 k-points, spin-polarised): 3.3 min (6,656-point k-mesh for the non-self-consistent bands) and 8.0 min (22,464-point k-mesh for the non-self-consistent bands) on 4 vCPUs (Intel Xeon).", "Together these used 47 vCPU-minutes."]}}